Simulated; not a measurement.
{"formula": "Cr2VO5", "space_group": "I4_1/amd", "property": "a calculation that gave no result", "of": {"calculation": "magnetocrystalline anisotropy", "settings": {"functional": "r2SCAN", "self-consistent": false}}, "method": {"name": "magnetocrystalline anisotropy, for the crystal as relaxed in r²SCAN+U (U = 1 eV on Cr and 1 eV on V)", "program": "dft"}, "notes": ["The remaining notes are on the crystal's structure and ground state.", "In our tests on oxides, the gap in r²SCAN with a U missed measured ones by 0.5 eV on average, and was about as often too wide as too narrow.", "r²SCAN+U can choose the wrong magnetic order, or give one to a crystal that really has none."], "caution": "The crystal's structure or ground state is in some doubt; see the notes after the results.", "structure": {"origin_choice": 2, "cell": {"a": 5.506, "c": 12.516}, "sites": [["Cr", "8c", 0, 0, 1], ["V", "4b", 0, 0.25, 0.375], ["O", "4a", 0, 0.75, 0.125], ["O", "16h", 0, 0.0191, 0.7013]], "relaxed_in": "r²SCAN+U (U = 1 eV on Cr and 1 eV on V)", "starting_structure": "a calculated one from the Alexandria database"}, "ground_state": {"method": "r²SCAN+U", "program": "dft", "energy_above_hull_meV_per_atom": 84, "magnetic_order": "ferromagnetic"}, "notes_on_the_results": {"notes": ["The anisotropy is not settled, since the spins' response to spin–orbit coupling comes out unstable. An unstable response may be the method's fault, or the calculated collinear order may be no minimum.", "The remaining notes are on the crystal's structure and ground state.", "The gap depends on the magnetic order: on the k-points of the final runs in r²SCAN+U, an order with opposed spins at +12.9 meV per Cr or V atom has a gap about 0.4 eV wider than the given order's."]}, "run_times": {"this_calculation": ["r²SCAN single point with force-theorem magnetic anisotropy, stopped by an error, 3 runs (16 atoms, 75 k-points, spin-polarised): 17 to 26 s each on 16 vCPUs (AMD EPYC), summing to 62 s."]}}